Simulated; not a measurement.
{"formula": "TiVIr6", "space_group": "P4/mmm", "property": "relaxed structure and formation energy", "method": {"name": "r²SCAN", "program": "dft", "known_error": "On alloys and other crystals with few anions or none in our tests, it missed measured formation enthalpies by 0.05 eV per atom and volumes by 1.5% on average. Its competing phases and elements may have used any of our builds. Put on one zero, their energies agreed within 0.13 meV per atom in nine of ten, but about one magnetic run in fifty ended in another state."}, "notes": ["A learned potential took the relaxation's first steps, and DFT finished it. No distortion of lower symmetry was looked for, except any that an order of spins or orbitals brings, so the crystal may be unstable against one.", "The values with spin–orbit coupling rest on a further run, with no atom moved. All the others leave it out.", "The hull is built from a list of measured and predicted phases of these elements, in the same method. Most of those were relaxed by a learned potential and then loosely by DFT, which in a few left the potential's cell as it was.", "In our tests the cohesive energies of 22 transition metals missed by 0.4 eV per atom on average, and a compound carries its elements' errors in proportion.", "The states at the Fermi level are averaged over about 0.1 eV.", "A label such as Ir1 counts that element's sites, in the structure's order.", "The formation energy is relative to ω-Ti (lower in r²SCAN than its usual form), bcc V and fcc Ir.", "Our list of phases has no other structure of this formula, so none was compared."], "structure": {"cell": {"a": 5.418, "c": 3.828}, "sites": [["Ti", "1a", 0, 0, 0], ["V", "1c", 0.5, 0.5, 0], ["Ir", "2f", 0, 0.5, 0], ["Ir", "4k", 0.2537, 0.2537, 0.5]], "relaxed_in": "r²SCAN", "before_relaxation": {"source": "a calculated one from the Alexandria database", "space_group": "P4/mmm", "cell": {"a": 5.464, "c": 3.845}, "sites": [["Ti", "1a", 0, 0, 0], ["V", "1c", 0.5, 0.5, 0], ["Ir", "2f", 0, 0.5, 0], ["Ir", "4k", 0.2535, 0.2535, 0.5]]}}, "values": {"formation_energy_eV_per_atom": -0.67, "energy_above_hull_meV_per_atom": 0, "cohesive_energy_eV_per_atom": 7.18, "band_gap_eV": 0.0, "states_at_fermi_level_per_eV_per_atom": 0.46, "unenhanced_sommerfeld_coefficient_mJ_per_K2_per_mol_of_atoms": 1.09, "density_g_per_cm3": 18.5, "volume_Å3_per_atom": 14.05, "magnetic_order": "none", "formation_energy_with_spin_orbit_eV_per_atom": -0.664, "band_gap_with_spin_orbit_eV": 0.0, "states_at_fermi_level_with_spin_orbit_per_eV_per_atom": 0.5, "dimensions_of_bonding": 3, "is_polar": false, "nearest_neighbours_Å": {"Ir–Ir": 2.67, "V–Ir": 2.69, "Ti–Ir": 2.71}, "neighbours": {"Ti": "12 Ir (4 at 2.71 and 8 at 2.73 Å) [cuboctahedron]", "V": "12 Ir (8 at 2.69 and 4 at 2.71 Å) [cuboctahedron]", "Ir1": "8 Ir at 2.71 Å, 2 Ti at 2.71 Å and 2 V at 2.71 Å [cuboctahedron]", "Ir2": "8 Ir (2 at 2.67, 4 at 2.71 and 2 at 2.75 Å), 2 V at 2.69 Å and 2 Ti at 2.73 Å [cuboctahedron]"}, "shortest_distances_of_other_pairs_Å": {"Ti–Ti": 3.83, "V–V": 3.83, "Ti–V": 3.83}, "lowest_mixture_of_other_formulas": [{"formula": "Ti3VIr12", "space_group": "P4/mmm", "share_of_atoms": 0.667, "formation_energy_eV_per_atom": -0.728, "structure_is_from": "Alexandria"}, {"formula": "VIr3", "space_group": "P6_3/mmc", "share_of_atoms": 0.333, "formation_energy_eV_per_atom": -0.554, "structure_is_from": "the Materials Project"}], "energy_above_that_mixture_meV_per_atom": 0}, "notes_on_the_results": {"notes": ["The VIr₃ in the mixture lies 19 meV per atom below a measured form, which is in space group Pm-3m (COD 1538096).", "No lower state came from starting with parallel spins."]}, "run_times": {"relaxation_and_ground_state": ["The learned potential PET-OMat, first guess at the structure, which DFT may not use (8 atoms): 12 s on 4 vCPUs (AMD EPYC).", "r²SCAN single point, 5 runs (8 atoms): from 9 s (300 k-points, light settings) to 16 s (300 k-points, spin-polarised, light settings) on 4 vCPUs, summing to 65 s.", "r²SCAN relaxation (8 atoms, 320 k-points, 5 steps): 16 s on 4 vCPUs (AMD EPYC).", "r²SCAN relaxation (8 atoms, 784 k-points, 4 steps): 9 s on 16 vCPUs (AMD EPYC).", "r²SCAN single point with band energies (8 atoms, 350 k-points, bands at 198 k-points): 21 s on 4 vCPUs (AMD EPYC).", "r²SCAN single point with density of states (8 atoms, 250 k-points, 2,000-point k-mesh for the density of states): 14 s on 4 vCPUs (Intel Xeon).", "r²SCAN+SOC single point with density of states (8 atoms, 250 k-points, 2,000-point k-mesh for the density of states): 21 s on 16 vCPUs (AMD EPYC).", "Together these used 17 vCPU-minutes."]}}